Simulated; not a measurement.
{"formula": "KBaYSi2O7", "space_group": "P2_1/c", "property": "point defect", "of": {"defect": "La on Ba's site"}, "method": {"name": "r²SCAN supercell at one k-point, searched from several starting structures in PBEsol, corrected for its size, and set against HSE06's band edges", "program": "VASP 6.6.1, with our DFT code for the band edges and the permittivity, and pydefect 0.10.1 for the correction"}, "notes": ["Charges from +1 to −3 were calculated, in a supercell of 96 atoms whose images lie 11.3 Å apart. There, at one mean-value k-point, away from Γ, VASP relaxed 22 defect structures with PBEsol, and then, with r²SCAN, the best at each charge that the defect held. A relaxation stops, often at its first step in the second functional, once it is predicted to gain under 4 meV more in the first or 8 meV in the second, and that gain is counted. One that runs out of steps may have up to 50 meV left. The size correction (after Kumagai and Oba) uses a static permittivity of 9.0 to 11.9 by axis.", "Only the nearest neighbours are listed, so longer bonds may be left out.", "The remaining notes are on the crystal's structure and ground state.", "The gap in r²SCAN is typically 20 to 30% too narrow, by our tests."], "caution": "Some of these results are doubtful; see the notes after them.", "structure": {"cell": {"a": 9.78, "b": 5.729, "c": 14.237, "beta": 117.01}, "sites": [["K", "4e", 0.0041, 0.2347, 0.1351], ["Ba", "4e", 0.4648, 0.2309, 0.328], ["Y", "4e", 0.2612, 0.2406, 0.5218], ["Si", "4e", 0.171, 0.7447, 0.1464], ["Si", "4e", 0.3265, 0.7287, 0.3786], ["O", "4e", 0.0088, 0.2404, 0.4361], ["O", "4e", 0.1777, 0.7029, 0.7638], ["O", "4e", 0.2577, 0.0013, 0.6513], ["O", "4e", 0.2639, 0.5395, 0.6271], ["O", "4e", 0.2998, 0.0347, 0.9083], ["O", "4e", 0.3239, 0.5807, 0.9612], ["O", "4e", 0.4798, 0.7431, 0.3613]], "relaxed_in": "r²SCAN", "starting_structure": "a measured one from the Crystallography Open Database"}, "values": {"stable_charges": null, "transition_levels": null}, "ground_state": {"method": "r²SCAN", "program": "our DFT code", "energy_above_hull_meV_per_atom": 0, "magnetic_order": "none"}, "notes_on_the_results": {"notes": ["The band edges are HSE06's, by our DFT code, 6.5 eV apart. Aligned by the mean electrostatic potential, HSE06's valence-band top lies 0.79 eV below r²SCAN's, and its conduction-band bottom 0.22 eV above r²SCAN's, whose gap is 5.47 eV with the supercell's settings. Unless it is said below, a deep level stays put while those edges move, so its depth changes by that edge's shift.", "The defect's levels aren't settled, since at a charge of 0 and −3 a run didn't finish or didn't settle.", "The study goes on without counting those runs of the defect, so none of the numbers below is settled. As the Fermi level rises through the gap, the defect's charge goes from +1 to 0. (+1/0) lies 4.19 eV above the valence-band top and 2.30 eV below the conduction-band bottom: its electron traps itself on a single La (one with 9 O neighbours). That comes from the closed shell's own orbital, counted from the band edge, which avoids the self-interaction that spreads such a carrier. This level moves with that edge, so HSE06's shift is no part of its depth. A missing state could only deepen the donor level.", "At a charge of +1, it has 9 O at 2.50 to 3.03 Å, where Ba had 9 O at 2.72 to 3.06 Å. At a charge of 0 the defect has the trapped electron. 99% of its orbital is on one La. The La's 9 bonds to O, of 2.50 to 3.03 Å, lengthen by between 0.04 and 0.23 Å.", "Formation energy, not settled: −0.62 eV with the Fermi level in mid-gap (−3.86 eV at the valence-band top and 0.33 eV at the conduction-band bottom), under the conditions of growth that favour the defect most, with chemical potentials, counted from the elements at 0 K, of −2.92 eV for La and −2.56 eV for Ba, in equilibrium with elemental Si, solid BaY₂Si₃O₁₀ from the Materials Project, solid K₃YSi₂O₇ (structure by analogy), solid Y₂SiO₅ from the Materials Project and solid KLa₉Si₆O₂₆ (structure by analogy). Where the energy is below zero, the defect would form until it had moved the Fermi level.", "At a charge of 0 the defect can capture a hole from the valence-band top, which frees 4.19 eV. Its luminescence isn't settled, since its levels aren't, so these numbers are only for information. The atoms then move, by 3.5 amu^½ Å in mass-weighted distance, and give 1.16 eV to phonons, so the emission peaks at 3.03 eV. Of that relaxation, 0.42 eV is the correction for the cell's size, mostly for the ions' polarisation beyond it. The motion and its forces are only those within the cell. By the forces that set off that motion, the phonons' mean energy is 53 meV, and so the Huang–Rhys factor is 22. That makes the band 0.59 eV wide at half its height in the cold, and 0.67 eV at 300 K. The two states' parabolas cross 2.0 eV up, which is the classical barrier to capture without light. Any error in HSE06's gap passes into these energies.", "At a charge of 0 and −3 at least one starting structure didn't settle, or rearranged the whole cell, and is left out. Where La has a partly filled d or f shell, its levels are less sure, since r²SCAN misplaces such a shell."], "on_the_method": {"known_error": "Twenty donors' levels were 0.15 eV from measured ones on average, but the seven deeper than 0.1 eV were 0.4 off and the worst 1.4; formation energies were 0.5 eV off for Schottky and Frenkel pairs, nearly all in halides, and a like calculation of neutral oxygen vacancies was 0.8 eV off."}}, "run_times": {"this_property": ["Our DFT code, r²SCAN single point (48 atoms, 18 k-points): 10 s on 16 vCPUs (AMD EPYC).", "Our DFT code, HSE06 single point (48 atoms, 8 k-points): 2.5 min on 32 vCPUs (AMD EPYC).", "Our DFT code, r²SCAN single point with band energies (48 atoms, 30 k-points, bands at 4 k-points): 16 s on 16 vCPUs (AMD EPYC).", "Our DFT code, r²SCAN DFPT Γ-point phonons, permittivity and Born charges with their ground state (48 atoms, 18 k-points, further k-points of its own for the field's response): 2.6 min on 16 vCPUs (AMD EPYC).", "pydefect, finite-size charge corrections, 28 runs: 2 to 3 s each on 4 vCPUs, summing to 64 s.", "Its runs, timed or not, include those on the perfect crystal, and any on an element, but not those behind its hull of competing phases."]}}